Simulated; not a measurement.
{"formula": "K3ZnFe2F9", "space_group": "C2", "property": "orbital make-up of the electronic states", "method": {"name": "r²SCAN+U (U = 2.5 eV on Fe), with Löwdin's projections of the states", "program": "our DFT code", "known_error": "In our tests on eleven compounds of Cr to Ni, VASP's U, which acts on other orbitals than our DFT code's, gave the d states 1 to 9 points more of the valence edge, in one made the lowest empty state another band's, and moved the d states' centre up by up to 0.4 eV and the anion's p down by up to 0.6 in the five where those were compared, while another choice of orbitals often changes a share by 10 to 60% of itself."}, "notes": ["Our DFT code projects the states on free atoms' orbitals, made orthogonal by Löwdin's method, and our own script averages over energy, so counts and shares are approximate.", "A shell's centre is the mean energy of the middle 80% of its filled states, over all its element's atoms, and its marks are the means around their 10% and 90% points. Its count includes its share of the bonds, so a formally empty shell has one too.", "What a shell has below the lowest energy that is counted, as in the 2s bands of N, O and F, is left out, so its count can be short.", "In our tests against measurement (in arXiv:1505.05245 and arXiv:2007.11150), r²SCAN put the d states of Zn and Cd 1.6 to 3.2 eV too high.", "Energies are from the valence-band top, and states are counted down to −12 eV, or −17 for K 3p and Zn 3d. A shell may have gaps between its marks, so its centre is a mean and needn't be a level. Weight in a distant band can pull a mark far out, and the centre too.", "The U lowers the filled states of the shell that it acts on and raises the empty ones, so these figures depend on its size.", "The shares of the highest filled and the lowest empty state are means over any states that are degenerate with them. Those within 0.3 eV can differ, since a flatter band nearby can outweigh that state.", "The remaining notes are on the crystal's structure and ground state.", "In our tests on five chlorides and bromides, the gap in r²SCAN with a U was up to 1.5 eV too narrow. We have tested no fluoride, whose gap may be several eV too narrow.", "r²SCAN+U can choose the wrong magnetic order, or give one to a crystal that really has none.", "With a U, an order of the d orbitals can distort a crystal far more than it really does."], "caution": "Some of these results are doubtful; see the notes after them.", "values": {"filled_shells": {"K 3p": {"electrons_per_atom": 6.0, "centre_eV": -13.23, "lower_mark_eV": -13.3, "upper_mark_eV": -13.2}, "Zn 3d": {"electrons_per_atom": 10.0, "centre_eV": -5.48, "lower_mark_eV": -7.1, "upper_mark_eV": -3.6}, "Fe 3d": {"electrons_per_atom": 6.1, "centre_eV": -3.28, "lower_mark_eV": -6.5, "upper_mark_eV": -0.3}, "F 2p": {"electrons_per_atom": 5.8, "centre_eV": -5.08, "lower_mark_eV": -6.9, "upper_mark_eV": -3.6}}, "shares_within_0.3_eV_of_the_valence_band_top_percent": {"Fe 3d": 92, "F 2p": 7}, "shares_within_0.3_eV_of_the_conduction_band_bottom_percent": {"F 2p": 2, "Fe 3d": 2, "the rest": 96}, "shares_of_the_highest_filled_state_percent": {"Fe 3d": 92, "F 2p": 8}, "shares_of_the_lowest_empty_state_percent": {"Fe 3d": 1, "F 2p": 1, "the rest": 98}}, "structure": {"cell": {"a": 10.074, "b": 5.77, "c": 7.099, "beta": 90.69}, "sites": [["K", "2a", 0, 0, 0], ["K", "4c", 0.1658, 0.5078, 0.3346], ["Zn", "2b", 0, 0.0081, 0.5], ["Fe", "4c", 0.1673, 0.503, 0.8312], ["F", "2a", 0, 0.4954, 0], ["F", "4c", 0.084, 0.7661, 0.6656], ["F", "4c", 0.0854, 0.2629, 0.6616], ["F", "4c", 0.1613, 0.0116, 0.335], ["F", "4c", 0.2491, 0.7368, 0.0034]], "relaxed_in": "r²SCAN+U (U = 2.5 eV on Fe)", "starting_structure": "a calculated one from the Alexandria database"}, "ground_state": {"method": "r²SCAN+U", "program": "our DFT code", "energy_above_hull_meV_per_atom": 2, "magnetic_order": "antiferromagnetic"}, "notes_on_the_results": {"notes": ["The highest energy at which K 3p holds most of the states is −13.10 eV, and the next band begins 5.05 eV above that.", "The rest of the states lies in shells that aren't named, such as most elements' outer s, or in no orbital, as between the atoms. At the conduction-band bottom it is so large that the named shells are a poor description. Most metals' empty p shells aren't projected on, so their neighbours' counts and shares take in part of that weight.", "The remaining notes are on the crystal's structure and ground state.", "The crystal's relaxation began in space group P-3m1 with 15 atoms in the primitive cell, and didn't keep that symmetry.", "The electrons with a U may settle in several states, and this is the lowest that a search found in this cell."]}, "run_times": {"this_property": ["Our DFT code, r²SCAN+U single point with density of states (15 atoms, 100 k-points, 968-point k-mesh for the density of states, spin-polarised): 4.7 min on 16 vCPUs (Intel Xeon)."]}}